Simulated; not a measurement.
{"formula": "C14H16N4S2Si", "space_group": "P-1", "property": "refractive index and optical absorption", "method": {"name": "r²SCAN+rVV10 by independent particles, moved to HSE06's gap, without excitons, local fields, phonons or spin–orbit coupling", "program": "dft", "known_error": "In our tests on three crystals of molecules or rare-gas atoms the refractive index was 6 to 9% too high, partly because their relaxed cells are denser than the measured ones."}, "notes": ["Local fields, which are strong in a molecule or a molecular ion, would lower the index most along its bonds, and can halve the birefringence.", "The onsets rest on HSE06's gap, which is too narrow in such crystals, and leave out excitons, which lower a real edge and so take back much of that error, or reverse it. In our two tests, that gap lay 0.3 and 0.4 eV above the measured edge of absorption.", "Coordinates of k are in the reciprocal axes of the conventional cell.", "The remaining notes are on the crystal's structure and ground state.", "In a crystal of molecules, the gap in r²SCAN+rVV10 was typically 35 to 45% narrower than by G₀W₀ in our tests."], "values": {"refractive_index_at_long_wavelengths": 1.82, "electronic_permittivity": 3.31, "refractive_index_at_589_nm": 1.87, "refractive_index_at_589_nm_by_polarisation": {"nearly perpendicular to the ac plane": 1.77, "at 33° from c": 1.92, "at 28° from a": 1.93}, "birefringence_at_long_wavelengths": 0.13, "birefringence_at_589_nm": 0.156, "abbe_number": 20, "onset_of_direct_absorption_at_1_per_μm_eV": 3.73, "onset_above_band_gap_eV": 0.35, "onset_of_direct_absorption_at_10_per_μm_eV": 4.57, "direct_absorption_at_589_nm_per_μm": 0, "efficiency_of_an_ideal_solar_cell_0.5_μm_thick_by_direct_absorption_percent": 0.5}, "structure": {"cell": {"a": 7.108, "b": 8.414, "c": 13.455, "alpha": 105.52, "beta": 95.19, "gamma": 97.14}, "sites": [["N", "2i", 0.0543, 0.457, 0.2491], ["N", "2i", 0.1389, 0.3789, 0.7904], ["N", "2i", 0.3082, 0.1065, 0.6857], ["N", "2i", 0.3865, 0.8902, 0.5761], ["H", "2i", 0.0037, 0.0562, 0.6323], ["H", "2i", 0.0349, 0.3672, 0.9349], ["H", "2i", 0.1121, 0.2261, 0.2674], ["H", "2i", 0.1038, 0.7817, 0.4962], ["H", "2i", 0.1172, 0.3891, 0.3836], ["H", "2i", 0.117, 0.0573, 0.8768], ["H", "2i", 0.1512, -0.0186, 0.0423], ["H", "2i", 0.205, 0.4246, 0.1157], ["H", "2i", 0.3078, 0.3926, 0.3053], ["H", "2i", 0.3165, 0.6892, 0.8608], ["H", "2i", 0.3476, 0.6118, 0.0256], ["H", "2i", 0.3568, 0.1677, 0.4749], ["H", "2i", 0.4336, 0.7245, 0.4394], ["H", "2i", 0.4296, 0.1098, 0.1737], ["H", "2i", 0.4983, 0.6663, 0.5543], ["H", "2i", 0.5072, 0.4128, 0.7793], ["Si", "2i", 0.3531, 0.2892, 0.7912], ["C", "2i", 0.0252, 0.4187, 0.8699], ["C", "2i", 0.0932, 0.48, 0.1547], ["C", "2i", 0.0907, 0.4596, 0.7172], ["C", "2i", 0.1417, 0.0175, 0.623], ["C", "2i", 0.1541, 0.3598, 0.3045], ["C", "2i", 0.1907, 0.8831, 0.5557], ["C", "2i", 0.2399, 0.1165, 0.935], ["C", "2i", 0.2578, 0.0739, 0.028], ["C", "2i", 0.3799, 0.2324, 0.9148], ["C", "2i", 0.4162, 0.1459, 0.1021], ["C", "2i", 0.4422, 0.7412, 0.9176], ["C", "2i", 0.4592, 0.0263, 0.6564], ["C", "2i", 0.4602, 0.6983, 0.0104], ["C", "2i", 0.4973, 0.7706, 0.5204], ["S", "2i", 0.2014, 0.4609, 0.6126], ["S", "2i", 0.3135, 0.9045, 0.2864]], "relaxed_in": "r²SCAN+rVV10", "starting_structure": "a measured one from the Crystallography Open Database"}, "ground_state": {"method": "r²SCAN+rVV10", "program": "dft", "energy_above_hull_meV_per_atom": 235, "magnetic_order": "none"}, "notes_on_the_results": {"notes": ["Every transition is moved up by 0.74 eV, which makes the least direct gap 3.48 eV, as in HSE06. The band gap in HSE06 is 3.38 eV, and without phonons nothing is absorbed between the two.", "The transition across r²SCAN+rVV10's least direct gap, at a point near k = (0.33, −0.5, 0.56), is forbidden or nearly so: its Kane energy 2|p|²/m is under 0.01 eV. The first transition at that point whose mean Kane energy is 1 eV or more lies 1.24 eV higher.", "Some polarisation reaches 1 per μm at 3.70 eV, and at 4.35 eV all of them do, a spread of 0.65 eV. The first polarisation lies at 26° from c and the last at 19° from b, 83° apart. In between, the strongest absorption falls back to 1.0 per μm, at 3.93 eV.", "Up to 10 eV, the mean ε₂, smoothed by 0.1 eV, has peaks of 4.7 at 4.7 eV, 3.5 at 5.9 eV and 2.9 at 7.5 eV.", "The remaining notes are on the crystal's structure and ground state.", "Its volume ends 6% smaller than in the measured structure from which it began. The calculation leaves out thermal and zero-point expansion."]}, "run_times": {"this_property": ["HSE06 single point with band energies (74 atoms, 12 k-points, bands at 7 k-points): 75 s on 32 vCPUs (Intel Xeon).", "r²SCAN+rVV10 single point with independent-particle optics (74 atoms, 24 k-points, 12-point k-mesh for the optics, 290 bands, k·p interpolation between the k-points): 35 s on 16 vCPUs (AMD EPYC).", "r²SCAN+rVV10 single point with independent-particle optics (74 atoms, 24 k-points, 1 k-point for the optics, 105 empty bands): 46 s on 16 vCPUs (Intel Xeon).", "Together these used 62 vCPU-minutes."]}}